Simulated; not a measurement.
{"material": "amorphous SiO₂/largely crystalline HfO₂ with an oxide layer of 75% Mo and 25% Gd", "family": "dipole layers between amorphous silica and largely crystalline hafnia", "design": {"dopant": "Mo", "codopant": "Gd", "share": 25}, "added_cations_1e14_per_cm2": {"Gd": 1.81, "Mo": 5.44}, "method": "Learned potentials made this structure. NEP89 quenched the two films, and PET-MAD relaxed them, and then, with every mass set to 25 u, melted the middle of the stack at 5000 K, held it at 3200 K for 4.5 ps, cooled it to 1400 K in 9 ps and then to 100 K, and relaxed it. r²SCAN in VASP at 420 eV (PAW, Γ point, dipole correction) then relaxed it for up to 12 steps, towards 0.12 eV/Å. Atoms tagged 0 stayed where the potentials put them, and those tagged 2 moved as one body. A threshold shift is the vacuum step of a blank, which is the same stack with a layer of HfO₂, less this stack's. The learned potential is poor for open 4f shells, so it melted Y in place of Gd, and only the DFT relaxation tells the two apart. There Gd is trivalent, with its 4f electrons held in the core, so their levels are left out of the gap. Our DFT code has no PAW file of Eu, Gd or Yb with 4f in the core, so VASP calculated these cells. The undoped ones are our DFT code's.", "check_against_measurements": "This method missed its check: for six elements, differences between mean shifts were 0.32 V off, where 0.25 was allowed and predicting no change gives 0.44. That supports a large change's direction, and not its size. The other quantities are unchecked. Measured with Gd alone, in other stacks: about −0.35 V from a cap of unknown dose, though +0.11 V without the gate's silicon overlayer (Caraveo-Frescas et al., Applied Physics Letters, 2012). No measured shift was compared for Mo.", "limits": "There is no silicon channel, gate metal or fixed charge, and the layer was put at the interface by hand. The potentials have no explicit long-range electrostatics. PET-MAD's energies favour large dipoles more than r²SCAN's do, so it probably exaggerates differences between layers. The slab's free faces can set its gap. The melt's height is fixed by an assumed volume for each oxide, which the added thickness mostly repeats.", "note": "This is one small glass. Its step scatters from glass to glass by 0.6 to 1.2 V, depending on the layer, so only the mean of many is a prediction. A state's shares are of its weight inside VASP's PAW spheres, and another division would give other shares.", "zero_of_the_shifts": "The blank only adds HfO₂ to HfO₂, which should shift nothing, yet its vacuum step lies 0.26 ± 0.05 V from that of the stack with no layer, for an unknown cause. So the zero of these shifts is unsure by about that much, and those from the blank were mostly more negative than the measured ones.", "threshold_shift_of_all_cells_V": {"mean": -0.372, "standard_error": 0.076, "cells": 127, "mean_from_the_stack_with_no_layer": -0.111}, "r2SCAN": {"vacuum_step_hafnia_less_silica_eV": -1.73, "slab_gap_eV": 2.025, "highest_filled_state_shares": {"Si": 0.0, "O": 0.94, "Hf": 0.06, "Mo": 0.0, "Gd": 0.0}, "lowest_empty_state_shares": {"Si": 0.01, "O": 0.22, "Hf": 0.04, "Mo": 0.72, "Gd": 0.01}, "threshold_shift_V": -0.053, "largest_force_left_eV_per_angstrom": 0.464, "dopants": {"Gd": {"effective_coordination_number": 4.5, "oxygen_bond_angstrom": 2.255, "share_of_its_oxygens_on_Si": 0.45, "share_of_its_oxygens_on_Hf": 0.55}, "Mo": {"effective_coordination_number": 3.97, "oxygen_bond_angstrom": 1.796, "share_of_its_oxygens_on_Si": 0.15, "share_of_its_oxygens_on_Hf": 0.62}}, "Si_O_Si_bridges": 42, "oxygens_on_one_Si": 12, "O_O_bonds": 0}, "structure_from_the_learned_potentials": {"cell_angstrom": [10.5, 10.5, 31.0], "elements": "Si Si Si O O Si O Si O O O O O Si O Si O Si O O O Si O O Si O O O O O Si Si Si O Si Si O Si O O O O Si O Si O O O O O Si Si O O O Si Si O O O Si O O Si O O O O O O O O O O Hf O Hf Hf Hf O O Hf O O O O O O Hf Hf O Hf Hf O O Hf Hf O O Hf Hf Hf O O O Hf O Hf O Hf Hf O O O O O Hf O O Hf O O O O O O O O O O Hf O O O O O Hf O O Hf O O O Hf Mo Gd O O O O O O O O Gd Mo O O O Mo O O Mo O Mo O O O O O O Mo O", "tags": "01111111100001010101110111110010001100111110011111000000000100001001011121112222112112211221212212122121211122121112112211112121121122212122222111111111111111111111111111111", "positions_angstrom": [[6.223, 4.49, 6.822], [6.108, 4.309, 9.958], [8.508, 2.739, 11.157], [3.017, 2.518, 12.3], [8.086, 7.277, 10.704], [1.822, 5.944, 10.407], [1.038, 4.998, 9.383], [6.994, 6.515, 11.631], [0.741, 7.018, 11.061], [4.187, 0.811, 6.172], [7.568, 8.087, 6.273], [6.368, 3.982, 8.35], [7.666, 4.291, 6.074], [4.372, 8.945, 16.047], [9.73, 7.758, 7.754], [2.521, 1.938, 13.73], [4.166, 2.169, 8.366], [3.548, 5.487, 14.178], [9.373, 4.705, 8.009], [7.578, 5.55, 12.82], [4.431, 4.468, 13.226], [1.302, 9.837, 13.013], [4.89, 8.663, 6.627], [0.004, 0.244, 12.883], [5.557, 7.517, 13.978], [5.98, 5.835, 10.559], [8.888, 2.716, 12.687], [6.708, 9.455, 10.818], [3.679, 10.112, 8.465], [10.27, 10.38, 7.482], [6.569, 0.453, 10.266], [9.988, 9.17, 8.496], [6.169, 7.696, 7.082], [6.127, 0.39, 8.647], [7.465, 8.473, 9.79], [3.767, 3.882, 11.837], [9.416, 6.224, 5.725], [9.2, 7.764, 6.22], [9.805, 3.167, 10.288], [2.72, 4.976, 11.299], [0.985, 8.574, 13.994], [6.451, 6.534, 15.029], [1.608, 8.29, 10.408], [8.571, 9.499, 9.173], [10.389, 3.931, 9.021], [6.286, 7.634, 12.572], [7.82, 1.339, 10.686], [7.417, 3.84, 10.741], [2.732, 7.212, 9.821], [9.17, 5.04, 19.178], [9.216, 4.729, 6.378], [3.746, 9.859, 6.845], [6.428, 7.874, 8.706], [5.076, 3.48, 6.217], [2.205, 9.547, 6.305], [0.645, 10.102, 6.149], [0.906, 2.618, 6.479], [0.977, 9.071, 9.116], [0.717, 1.18, 5.677], [4.805, 3.601, 10.627], [3.995, 2.358, 6.746], [5.842, 6.102, 6.784], [2.51, 2.918, 6.354], [4.596, 0.791, 9.128], [5.007, 0.904, 10.697], [0.59, 2.769, 8.099], [10.373, 3.712, 5.803], [1.941, 9.334, 11.586], [10.183, 8.895, 5.454], [8.262, 10.165, 14.859], [5.356, 8.913, 14.757], [4.347, 8.397, 21.58], [9.73, 4.575, 23.724], [8.06, 0.662, 21.8], [8.814, 3.32, 17.627], [6.133, 1.152, 14.515], [0.981, 0.44, 24.017], [6.23, 8.348, 25.114], [2.726, 3.102, 25.116], [6.23, 9.822, 23.725], [2.182, 3.473, 20.493], [9.713, 1.77, 21.428], [6.229, 1.85, 23.532], [1.036, 0.999, 21.914], [6.314, 0.176, 19.948], [4.478, 1.805, 25.489], [0.979, 1.81, 25.489], [4.498, 0.587, 21.854], [6.25, 1.688, 21.409], [9.729, 3.104, 25.117], [2.731, 9.825, 23.731], [3.081, 6.61, 17.325], [6.226, 3.101, 25.116], [10.157, 0.829, 19.692], [0.98, 7.058, 25.49], [9.732, 8.353, 25.118], [0.831, 9.537, 19.171], [2.73, 1.852, 23.531], [1.661, 1.384, 16.937], [4.479, 0.438, 24.016], [4.477, 5.687, 24.01], [8.224, 0.364, 18.972], [6.232, 7.099, 23.527], [2.366, 5.954, 19.423], [7.975, 1.806, 25.488], [0.828, 8.098, 15.871], [4.102, 5.688, 21.561], [0.67, 4.854, 20.088], [7.98, 7.056, 25.483], [0.979, 5.692, 24.014], [4.107, 4.612, 19.922], [0.975, 4.252, 25.543], [9.402, 9.196, 18.75], [3.315, 3.242, 18.119], [7.799, 4.936, 16.715], [4.478, 4.247, 25.537], [0.705, 4.54, 15.114], [1.18, 6.052, 16.418], [9.735, 1.855, 23.533], [2.73, 8.351, 25.116], [3.694, 5.408, 15.796], [1.539, 8.192, 17.887], [6.265, 7.84, 19.607], [7.468, 3.303, 21.834], [7.978, 4.248, 25.539], [8.099, 5.873, 21.725], [9.732, 9.825, 23.73], [9.142, 7.774, 16.093], [5.914, 2.525, 16.883], [6.228, 4.572, 23.724], [2.603, 7.158, 21.438], [0.421, 3.394, 18.439], [4.481, 7.054, 25.483], [2.728, 7.102, 23.529], [9.74, 7.104, 23.53], [1.441, 8.606, 20.738], [7.978, 5.687, 24.012], [7.262, 9.535, 17.459], [2.726, 4.575, 23.728], [7.979, 0.437, 24.016], [4.482, 9.495, 25.541], [7.978, 9.497, 25.542], [0.982, 9.501, 25.546], [2.86, 1.753, 21.42], [7.979, 4.551, 20.636], [6.514, 6.499, 17.739], [2.457, 0.32, 13.704], [6.468, 4.86, 19.715], [1.148, 2.652, 14.242], [8.595, 1.273, 17.261], [2.322, 0.866, 19.555], [4.613, 5.65, 18.285], [4.086, 6.94, 13.72], [8.044, 2.449, 19.533], [9.57, 1.543, 14.241], [5.068, 1.562, 15.741], [9.916, 3.715, 21.164], [9.865, 3.23, 15.978], [4.873, 7.814, 17.102], [8.715, 9.491, 16.378], [3.604, 2.356, 14.932], [2.9, 8.288, 15.842], [7.763, 5.15, 14.642], [1.993, 5.267, 13.833], [1.905, 2.251, 18.355], [0.018, 9.944, 16.381], [7.257, 3.559, 14.572], [4.399, 10.494, 16.548], [4.698, 2.834, 20.732], [3.934, 9.239, 19.09], [1.072, 5.862, 21.777], [5.204, 9.105, 20.197], [9.55, 5.431, 14.506]]}, "structure_after_r2SCAN": {"cell_angstrom": [10.5, 10.5, 31.0], "elements": "Si Si Si O O Si O Si O O O O O Si O Si O Si O O O Si O O Si O O O O O Si Si Si O Si Si O Si O O O O Si O Si O O O O O Si Si O O O Si Si O O O Si O O Si O O O O O O O O O O Hf O Hf Hf Hf O O Hf O O O O O O Hf Hf O Hf Hf O O Hf Hf O O Hf Hf Hf O O O Hf O Hf O Hf Hf O O O O O Hf O O Hf O O O O O O O O O O Hf O O O O O Hf O O Hf O O O Hf Mo Gd O O O O O O O O Gd Mo O O O Mo O O Mo O Mo O O O O O O Mo O", "tags": "01111111100001010101110111110010001100111110011111000000000100001001011121112222112112211221212212122121211122121112112211112121121122212122222111111111111111111111111111111", "positions_angstrom": [[6.223, 4.49, 6.822], [6.096, 4.296, 9.945], [8.501, 2.764, 11.158], [2.984, 2.512, 12.304], [8.041, 7.276, 10.712], [1.838, 5.94, 10.373], [1.044, 4.997, 9.363], [6.89, 6.528, 11.577], [0.784, 7.032, 11.038], [4.187, 0.811, 6.172], [7.568, 8.087, 6.273], [6.368, 3.982, 8.35], [7.666, 4.291, 6.074], [4.277, 8.989, 15.971], [9.73, 7.758, 7.754], [2.55, 1.903, 13.74], [4.166, 2.169, 8.366], [3.424, 5.457, 14.172], [9.373, 4.705, 8.009], [7.456, 5.592, 12.782], [4.36, 4.474, 13.232], [1.392, 9.808, 12.928], [4.89, 8.663, 6.627], [0.117, 0.243, 12.718], [5.381, 7.514, 13.884], [5.916, 5.829, 10.486], [8.831, 2.688, 12.707], [6.732, 9.477, 10.828], [3.679, 10.112, 8.465], [10.27, 10.38, 7.482], [6.568, 0.466, 10.262], [9.988, 9.17, 8.496], [6.169, 7.696, 7.082], [6.127, 0.39, 8.647], [7.46, 8.483, 9.786], [3.75, 3.869, 11.828], [9.416, 6.224, 5.725], [9.2, 7.764, 6.22], [9.812, 3.189, 10.309], [2.719, 4.972, 11.284], [0.986, 8.572, 13.906], [6.32, 6.59, 14.94], [1.664, 8.28, 10.361], [8.571, 9.499, 9.173], [10.389, 3.931, 9.021], [6.079, 7.623, 12.463], [7.808, 1.377, 10.655], [7.423, 3.881, 10.737], [2.755, 7.185, 9.754], [8.896, 4.687, 18.939], [9.216, 4.729, 6.378], [3.746, 9.859, 6.845], [6.428, 7.874, 8.706], [5.076, 3.48, 6.217], [2.205, 9.547, 6.305], [0.645, 10.102, 6.149], [0.906, 2.618, 6.479], [0.977, 9.071, 9.116], [0.717, 1.18, 5.677], [4.819, 3.571, 10.653], [3.995, 2.358, 6.746], [5.842, 6.102, 6.784], [2.51, 2.918, 6.354], [4.596, 0.791, 9.128], [5.003, 0.902, 10.696], [0.59, 2.769, 8.099], [10.373, 3.712, 5.803], [2.085, 9.301, 11.534], [10.183, 8.895, 5.454], [8.26, 10.006, 14.735], [5.183, 8.935, 14.628], [3.979, 8.151, 21.476], [9.41, 4.299, 23.482], [7.713, 0.334, 21.594], [8.294, 3.008, 17.371], [6.167, 1.022, 14.403], [0.661, 0.164, 23.775], [5.91, 8.072, 24.872], [2.406, 2.826, 24.875], [5.91, 9.546, 23.483], [1.977, 3.248, 20.285], [9.349, 1.518, 21.236], [5.91, 1.574, 23.29], [0.726, 0.801, 21.696], [5.975, 0.069, 19.695], [4.158, 1.529, 25.248], [0.66, 1.534, 25.248], [4.205, 0.275, 21.567], [5.982, 1.493, 21.201], [9.41, 2.828, 24.875], [2.411, 9.549, 23.489], [2.986, 6.595, 17.298], [5.907, 2.824, 24.874], [9.784, 0.428, 19.616], [0.66, 6.782, 25.248], [9.413, 8.077, 24.876], [0.574, 9.327, 19.014], [2.41, 1.576, 23.289], [1.701, 1.306, 16.651], [4.16, 0.162, 23.774], [4.158, 5.411, 23.768], [7.937, 0.013, 18.84], [5.913, 6.822, 23.286], [2.177, 5.739, 19.284], [7.656, 1.529, 25.246], [0.759, 7.977, 15.743], [3.837, 5.446, 21.437], [0.463, 4.574, 19.856], [7.661, 6.779, 25.241], [0.659, 5.416, 23.772], [3.955, 4.428, 19.772], [0.656, 3.976, 25.301], [9.167, 8.864, 18.508], [3.339, 3.102, 18.014], [7.562, 4.89, 16.563], [4.158, 3.97, 25.296], [0.521, 4.417, 15.101], [1.106, 5.924, 16.32], [9.416, 1.578, 23.291], [2.411, 8.075, 24.874], [3.657, 5.427, 15.784], [1.372, 7.988, 17.79], [6.016, 7.837, 19.619], [7.416, 2.924, 21.683], [7.658, 3.972, 25.297], [7.838, 5.565, 21.507], [9.412, 9.549, 23.488], [9.138, 7.625, 15.868], [6.254, 2.48, 16.79], [5.909, 4.296, 23.482], [2.308, 6.891, 21.22], [0.35, 3.141, 18.205], [4.161, 6.777, 25.241], [2.409, 6.826, 23.288], [9.421, 6.828, 23.289], [1.138, 8.368, 20.566], [7.659, 5.411, 23.77], [7.082, 9.174, 17.26], [2.407, 4.298, 23.486], [7.66, 0.161, 23.775], [4.162, 9.219, 25.299], [7.659, 9.221, 25.3], [0.662, 9.224, 25.305], [2.547, 1.529, 21.21], [7.774, 4.23, 20.426], [6.428, 6.618, 17.657], [2.518, 0.284, 13.691], [6.178, 4.414, 19.624], [1.173, 2.559, 14.324], [8.434, 0.89, 17.136], [1.99, 0.674, 19.329], [4.515, 5.73, 18.319], [3.895, 6.932, 13.687], [7.815, 2.14, 19.327], [9.57, 1.376, 14.169], [5.224, 1.561, 15.658], [9.742, 3.422, 20.899], [9.565, 3.059, 15.896], [4.755, 7.827, 16.998], [8.636, 9.302, 16.279], [3.742, 2.313, 14.876], [2.778, 8.402, 15.837], [7.567, 5.111, 14.584], [1.869, 5.142, 13.88], [1.86, 2.116, 18.116], [-0.036, 9.778, 16.378], [6.864, 3.587, 14.411], [4.475, 10.555, 16.485], [4.41, 2.645, 20.704], [3.622, 9.037, 18.995], [0.784, 5.588, 21.548], [4.837, 9.019, 20.185], [9.396, 5.26, 14.442]]}, "run_times": ["melt and quench of 2 cells with the learned potential PET-MAD, 64 runs (173 atoms): 2,677 to 6,083 s each on 4 vCPUs (AMD EPYC, Intel Xeon).", "r²SCAN relaxation in VASP, 128 runs (173 atoms): 1,698 to 10,120 s each on 16 vCPUs (AMD EPYC, Intel Xeon).", "HSE06 single point in VASP, 4 runs (173 atoms): 1,449 to 2,208 s each on 16 vCPUs (AMD EPYC, Intel Xeon)."]}